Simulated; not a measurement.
{"series": "Core levels after adsorption of compounds of Hf on bare Cu(111)", "what_changes": "the ligands", "about": "These values are gathered from the members' own records, and the series may have further members that aren't given here. A pair of members is compared in the methods that have both. The methods disagree on it if two put it in opposite orders, each by more than any stated margin, and it's otherwise too close to tell if one is within that margin. Signs are counted likewise. A percentage is null where the mean size is within the margin. Agreement between methods doesn't show that they're right.", "quantities": [{"quantity": "Hf 4f7/2 binding energy from the Fermi level, in eV", "methods_and_checks": ["Plane-wave PAW DFT in VASP 6.6.1, as the difference of total energies with and without a core hole, corrected on a surface for the hole's periodic images. Each functional takes the same structure, which r²SCAN+rVV10 in our DFT code relaxed, mostly from a learned potential's proposal. Each element's binding energies are tied to one measured line, so the functionals' agreement on their size shows little, and it's their changes between members that test them. The runs have a frozen core, and on our test molecules r²SCAN's 2p shifts of Al, Si, P and S were on average 6 to 7% larger than all-electron PySCF's, by up to 0.6 eV, and some metals' were off by as large a share or more. A small shift whose initial- and final-state parts nearly cancel can be off by a larger one. A member with unlike atoms of an element gives the sort that its note names. Unless the quantity names an element, that atom can be of another element from one member to the next, as the one that binds comes first. Outside metals each face has its own zero, its vacuum level, so a change of binding energy between faces includes that of their potentials, and spectra wouldn't show it as it stands. Members can differ in their site and coverage, and their own records have the known errors."], "members": [{"member": "HfF4", "note": "4f7/2 of Hf in HfF4, bonded to 4 F, and to 2 Cu of the surface; its sort is unchecked against measurements", "r²SCAN": 16.53, "RPBE": 16.4, "PBEsol": 16.27}, {"member": "HfCl4", "note": "4f7/2 of Hf in HfCl4, bonded to 4 Cl, and to 4 Cu of the surface; its sort is unchecked against measurements", "r²SCAN": 15.99, "RPBE": 15.84, "PBEsol": 15.75}, {"member": "HfBr4", "note": "4f7/2 of Hf in HfBr4, bonded to 4 Br, and to 3 Cu of the surface; its sort is unchecked against measurements", "r²SCAN": 15.93, "RPBE": 15.78, "PBEsol": 15.72}, {"member": "HfI4", "note": "4f7/2 of Hf in HfI4, bonded to 4 I, and to 4 Cu of the surface; its sort is unchecked against measurements", "r²SCAN": 15.83, "RPBE": 15.68, "PBEsol": 15.64}, {"member": "Hf(OMe)4", "note": "4f7/2 of Hf in Hf(OMe)4, bonded to 4 O, and to 2 Cu of the surface; its sort is unchecked against measurements", "r²SCAN": 15.84, "RPBE": 15.71, "PBEsol": 15.55}, {"member": "HfCp2Cl2", "note": "4f7/2 of Hf in HfCp2Cl2, bonded to 2 Cl and 10 C; its own record has a doubt; its sort is unchecked against measurements", "r²SCAN": 16.35, "RPBE": 16.17, "PBEsol": 16.04}, {"member": "HfCp(NMe2)3", "note": "4f7/2 of Hf in HfCp(NMe2)3, bonded to 3 N and 5 C; its sort is unchecked against measurements", "r²SCAN": 16.2, "RPBE": 16.05, "PBEsol": 15.89}, {"member": "Hf(NEtMe)4", "note": "4f7/2 of Hf in Hf(NEtMe)4, bonded to 4 N, and to Cu of the surface; its sort is unchecked against measurements", "r²SCAN": 15.61, "RPBE": 15.48, "PBEsol": 15.29}, {"member": "Hf(OtBu)4", "note": "4f7/2 of Hf in Hf(OtBu)4, bonded to 4 O, and to 2 Cu of the surface; its sort is unchecked against measurements", "r²SCAN": 15.98, "RPBE": 15.83, "PBEsol": 15.68}], "agreement": {"margin": 0.1, "all methods": {"on_each_member's_sign": {"agree": 9, "disagree": 0}, "on_each_pair's_order": {"agree": 29, "disagree": 0, "too_close_to_tell": 7}}, "RPBE against r²SCAN": {"on_each_member's_sign": {"agree": 9, "disagree": 0}, "on_each_pair's_order": {"agree": 30, "disagree": 0, "too_close_to_tell": 6}, "mean_difference": -0.147, "mean_absolute_difference_as_percent_of_the_mean_size": 0.9, "mean_absolute_difference_in_changes_between_members_as_percent_of_their_mean_size": 5.0}, "PBEsol against r²SCAN": {"on_each_member's_sign": {"agree": 9, "disagree": 0}, "on_each_pair's_order": {"agree": 29, "disagree": 0, "too_close_to_tell": 7}, "mean_difference": -0.27, "mean_absolute_difference_as_percent_of_the_mean_size": 1.7, "mean_absolute_difference_in_changes_between_members_as_percent_of_their_mean_size": 16.6}}}, {"quantity": "shift of the named atom's line from the free molecule's, in eV", "methods_and_checks": ["Plane-wave PAW DFT in VASP 6.6.1, as the difference of total energies with and without a core hole, corrected on a surface for the hole's periodic images. Each functional takes the same structure, which r²SCAN+rVV10 in our DFT code relaxed, mostly from a learned potential's proposal. Each element's binding energies are tied to one measured line, so the functionals' agreement on their size shows little, and it's their changes between members that test them. The runs have a frozen core, and on our test molecules r²SCAN's 2p shifts of Al, Si, P and S were on average 6 to 7% larger than all-electron PySCF's, by up to 0.6 eV, and some metals' were off by as large a share or more. A small shift whose initial- and final-state parts nearly cancel can be off by a larger one. A member with unlike atoms of an element gives the sort that its note names. Unless the quantity names an element, that atom can be of another element from one member to the next, as the one that binds comes first. Outside metals each face has its own zero, its vacuum level, so a change of binding energy between faces includes that of their potentials, and spectra wouldn't show it as it stands. Members can differ in their site and coverage, and their own records have the known errors."], "members": [{"member": "HfF4", "note": "4f7/2 of Hf in HfF4, bonded to 4 F, and to 2 Cu of the surface; counted from free HfF4's Hf bonded to 4 F; its sort is unchecked against measurements", "r²SCAN": -3.83, "RPBE": -3.8, "PBEsol": -3.66}, {"member": "HfCl4", "note": "4f7/2 of Hf in HfCl4, bonded to 4 Cl, and to 4 Cu of the surface; counted from free HfCl4's Hf bonded to 4 Cl; its sort is unchecked against measurements", "r²SCAN": -3.43, "RPBE": -3.46, "PBEsol": -3.22}, {"member": "HfBr4", "note": "4f7/2 of Hf in HfBr4, bonded to 4 Br, and to 3 Cu of the surface; counted from free HfBr4's Hf bonded to 4 Br; its sort is unchecked against measurements", "r²SCAN": -3.1, "RPBE": -3.09, "PBEsol": -2.86}, {"member": "HfI4", "note": "4f7/2 of Hf in HfI4, bonded to 4 I, and to 4 Cu of the surface; counted from free HfI4's Hf bonded to 4 I; its sort is unchecked against measurements", "r²SCAN": -2.61, "RPBE": -2.63, "PBEsol": -2.39}, {"member": "Hf(OMe)4", "note": "4f7/2 of Hf in Hf(OMe)4, bonded to 4 O, and to 2 Cu of the surface; counted from free Hf(OMe)4's Hf bonded to 4 O; its sort is unchecked against measurements", "r²SCAN": -0.84, "RPBE": -0.93, "PBEsol": -0.73}, {"member": "HfCp2Cl2", "note": "4f7/2 of Hf in HfCp2Cl2, bonded to 2 Cl and 10 C; counted from free HfCp2Cl2's Hf bonded to 2 Cl and 10 C; its own record has a doubt; its sort is unchecked against measurements", "r²SCAN": -1.0, "RPBE": -1.16, "PBEsol": -0.99}, {"member": "HfCp(NMe2)3", "note": "4f7/2 of Hf in HfCp(NMe2)3, bonded to 3 N and 5 C; counted from free HfCp(NMe2)3's Hf bonded to 3 N and 5 C; its sort is unchecked against measurements", "r²SCAN": 0.61, "RPBE": 0.43, "PBEsol": 0.64}, {"member": "Hf(NEtMe)4", "note": "4f7/2 of Hf in Hf(NEtMe)4, bonded to 4 N, and to Cu of the surface; counted from free Hf(NEtMe)4's Hf bonded to 4 N; its sort is unchecked against measurements", "r²SCAN": 0.32, "RPBE": 0.15, "PBEsol": 0.35}, {"member": "Hf(OtBu)4", "note": "4f7/2 of Hf in Hf(OtBu)4, bonded to 4 O, and to 2 Cu of the surface; counted from free Hf(OtBu)4's Hf bonded to 4 O; its sort is unchecked against measurements", "r²SCAN": -0.25, "RPBE": -0.34, "PBEsol": -0.16}], "agreement": {"margin": 0.1, "all methods": {"on_each_member's_sign": {"agree": 9, "disagree": 0}, "on_each_pair's_order": {"agree": 36, "disagree": 0}}, "RPBE against r²SCAN": {"on_each_member's_sign": {"agree": 9, "disagree": 0}, "on_each_pair's_order": {"agree": 36, "disagree": 0}, "mean_difference": -0.0778, "mean_absolute_difference_as_percent_of_the_mean_size": 4.9, "mean_absolute_difference_in_changes_between_members_as_percent_of_their_mean_size": 4.7}, "PBEsol against r²SCAN": {"on_each_member's_sign": {"agree": 9, "disagree": 0}, "on_each_pair's_order": {"agree": 36, "disagree": 0}, "mean_difference": 0.123, "mean_absolute_difference_as_percent_of_the_mean_size": 6.9, "mean_absolute_difference_in_changes_between_members_as_percent_of_their_mean_size": 5.3}}}, {"quantity": "shift from the substrate's own line, of a surface atom that the species has changed, in eV", "methods_and_checks": ["Plane-wave PAW DFT in VASP 6.6.1, as the difference of total energies with and without a core hole, corrected on a surface for the hole's periodic images. Each functional takes the same structure, which r²SCAN+rVV10 in our DFT code relaxed, mostly from a learned potential's proposal. Each element's binding energies are tied to one measured line, so the functionals' agreement on their size shows little, and it's their changes between members that test them. The runs have a frozen core, and on our test molecules r²SCAN's 2p shifts of Al, Si, P and S were on average 6 to 7% larger than all-electron PySCF's, by up to 0.6 eV, and some metals' were off by as large a share or more. A small shift whose initial- and final-state parts nearly cancel can be off by a larger one. A member with unlike atoms of an element gives the sort that its note names. Unless the quantity names an element, that atom can be of another element from one member to the next, as the one that binds comes first. Outside metals each face has its own zero, its vacuum level, so a change of binding energy between faces includes that of their potentials, and spectra wouldn't show it as it stands. Members can differ in their site and coverage, and their own records have the known errors."], "members": [{"member": "HfF4", "note": "2p3/2 of surface Cu bonded to 9 Cu, and to F of the species; its sort is unchecked against measurements", "r²SCAN": -0.42, "RPBE": -0.43, "PBEsol": -0.42}, {"member": "HfCl4", "note": "2p3/2 of surface Cu bonded to 9 Cu, and to Cl and Hf of the species; its sort is unchecked against measurements", "r²SCAN": -0.18, "RPBE": -0.19, "PBEsol": -0.18}, {"member": "HfBr4", "note": "2p3/2 of surface Cu bonded to 9 Cu, and to Hf of the species; its sort is unchecked against measurements", "r²SCAN": 0.57, "RPBE": 0.54, "PBEsol": 0.53}, {"member": "HfI4", "note": "2p3/2 of surface Cu bonded to 9 Cu, and to Hf of the species; its sort is unchecked against measurements", "r²SCAN": 0.58, "RPBE": 0.56, "PBEsol": 0.55}, {"member": "Hf(OMe)4", "note": "2p3/2 of surface Cu bonded to 9 Cu, and to O of the species; its sort is unchecked against measurements", "r²SCAN": -0.4, "RPBE": -0.4, "PBEsol": -0.39}, {"member": "HfCp2Cl2", "note": "2p3/2 of surface Cu bonded to 9 Cu, and to Cl of the species; its sort is unchecked against measurements", "r²SCAN": -0.25, "RPBE": -0.26, "PBEsol": -0.26}, {"member": "HfCp(NMe2)3", "note": "2p3/2 of surface Cu bonded to 9 Cu, and to N of the species; its sort is unchecked against measurements", "r²SCAN": -0.22, "RPBE": -0.23, "PBEsol": -0.24}, {"member": "Hf(NEtMe)4", "note": "2p3/2 of surface Cu bonded to 9 Cu, and to N of the species; its sort is unchecked against measurements", "r²SCAN": -0.24, "RPBE": -0.24, "PBEsol": -0.25}, {"member": "Hf(OtBu)4", "note": "2p3/2 of surface Cu bonded to 9 Cu, and to O of the species; its sort is unchecked against measurements", "r²SCAN": -0.42, "RPBE": -0.42, "PBEsol": -0.41}], "agreement": {"margin": 0.1, "all methods": {"on_each_member's_sign": {"agree": 9, "disagree": 0}, "on_each_pair's_order": {"agree": 26, "disagree": 0, "too_close_to_tell": 10}}, "RPBE against r²SCAN": {"on_each_member's_sign": {"agree": 9, "disagree": 0}, "on_each_pair's_order": {"agree": 26, "disagree": 0, "too_close_to_tell": 10}, "mean_difference": -0.01, "mean_absolute_difference_as_percent_of_the_mean_size": 2.7, "mean_absolute_difference_in_changes_between_members_as_percent_of_their_mean_size": 2.7}, "PBEsol against r²SCAN": {"on_each_member's_sign": {"agree": 9, "disagree": 0}, "on_each_pair's_order": {"agree": 26, "disagree": 0, "too_close_to_tell": 10}, "mean_difference": -0.01, "mean_absolute_difference_as_percent_of_the_mean_size": 4.0, "mean_absolute_difference_in_changes_between_members_as_percent_of_their_mean_size": 5.0}}}, {"quantity": "Cl 2p3/2 binding energy from the Fermi level, in eV", "methods_and_checks": ["Plane-wave PAW DFT in VASP 6.6.1, as the difference of total energies with and without a core hole, corrected on a surface for the hole's periodic images. Each functional takes the same structure, which r²SCAN+rVV10 in our DFT code relaxed, mostly from a learned potential's proposal. Each element's binding energies are tied to one measured line, so the functionals' agreement on their size shows little, and it's their changes between members that test them. The runs have a frozen core, and on our test molecules r²SCAN's 2p shifts of Al, Si, P and S were on average 6 to 7% larger than all-electron PySCF's, by up to 0.6 eV, and some metals' were off by as large a share or more. A small shift whose initial- and final-state parts nearly cancel can be off by a larger one. A member with unlike atoms of an element gives the sort that its note names. Unless the quantity names an element, that atom can be of another element from one member to the next, as the one that binds comes first. Outside metals each face has its own zero, its vacuum level, so a change of binding energy between faces includes that of their potentials, and spectra wouldn't show it as it stands. Members can differ in their site and coverage, and their own records have the known errors."], "members": [{"member": "HfCl4", "note": "2p3/2 of Cl in HfCl4, bonded to Hf, and to Cu of the surface; its sort is unchecked against measurements", "r²SCAN": 198.51, "RPBE": 198.54, "PBEsol": 198.53}, {"member": "HfCp2Cl2", "note": "2p3/2 of Cl in HfCp2Cl2, bonded to Hf, and to Cu of the surface; its sort is unchecked against measurements", "r²SCAN": 198.91, "RPBE": 198.92, "PBEsol": 198.87}], "agreement": {"margin": 0.1, "all methods": {"on_each_member's_sign": {"agree": 2, "disagree": 0}, "on_each_pair's_order": {"agree": 1, "disagree": 0}}, "RPBE against r²SCAN": {"on_each_member's_sign": {"agree": 2, "disagree": 0}, "on_each_pair's_order": {"agree": 1, "disagree": 0}, "mean_difference": 0.02, "mean_absolute_difference_as_percent_of_the_mean_size": 0.0, "mean_absolute_difference_in_changes_between_members_as_percent_of_their_mean_size": 5.0}, "PBEsol against r²SCAN": {"on_each_member's_sign": {"agree": 2, "disagree": 0}, "on_each_pair's_order": {"agree": 1, "disagree": 0}, "mean_difference": -0.01, "mean_absolute_difference_as_percent_of_the_mean_size": 0.0, "mean_absolute_difference_in_changes_between_members_as_percent_of_their_mean_size": 15.0}}}, {"quantity": "O 1s binding energy from the Fermi level, in eV", "methods_and_checks": ["Plane-wave PAW DFT in VASP 6.6.1, as the difference of total energies with and without a core hole, corrected on a surface for the hole's periodic images. Each functional takes the same structure, which r²SCAN+rVV10 in our DFT code relaxed, mostly from a learned potential's proposal. Each element's binding energies are tied to one measured line, so the functionals' agreement on their size shows little, and it's their changes between members that test them. The runs have a frozen core, and on our test molecules r²SCAN's 2p shifts of Al, Si, P and S were on average 6 to 7% larger than all-electron PySCF's, by up to 0.6 eV, and some metals' were off by as large a share or more. A small shift whose initial- and final-state parts nearly cancel can be off by a larger one. A member with unlike atoms of an element gives the sort that its note names. Unless the quantity names an element, that atom can be of another element from one member to the next, as the one that binds comes first. Outside metals each face has its own zero, its vacuum level, so a change of binding energy between faces includes that of their potentials, and spectra wouldn't show it as it stands. Members can differ in their site and coverage, and their own records have the known errors."], "members": [{"member": "Hf(OMe)4", "note": "1s of O in Hf(OMe)4, bonded to C and Hf, and to Cu of the surface; its sort is unchecked against measurements", "r²SCAN": 531.07, "RPBE": 531.09, "PBEsol": 531.19}, {"member": "Hf(OtBu)4", "note": "1s of O in Hf(OtBu)4, bonded to C and Hf, and to Cu of the surface; its sort is unchecked against measurements", "r²SCAN": 530.66, "RPBE": 530.66, "PBEsol": 530.78}], "agreement": {"margin": 0.1, "all methods": {"on_each_member's_sign": {"agree": 2, "disagree": 0}, "on_each_pair's_order": {"agree": 1, "disagree": 0}}, "RPBE against r²SCAN": {"on_each_member's_sign": {"agree": 2, "disagree": 0}, "on_each_pair's_order": {"agree": 1, "disagree": 0}, "mean_difference": 0.01, "mean_absolute_difference_as_percent_of_the_mean_size": 0.0, "mean_absolute_difference_in_changes_between_members_as_percent_of_their_mean_size": 4.9}, "PBEsol against r²SCAN": {"on_each_member's_sign": {"agree": 2, "disagree": 0}, "on_each_pair's_order": {"agree": 1, "disagree": 0}, "mean_difference": 0.12, "mean_absolute_difference_as_percent_of_the_mean_size": 0.0, "mean_absolute_difference_in_changes_between_members_as_percent_of_their_mean_size": 0.0}}}, {"quantity": "C 1s binding energy from the Fermi level, in eV", "methods_and_checks": ["Plane-wave PAW DFT in VASP 6.6.1, as the difference of total energies with and without a core hole, corrected on a surface for the hole's periodic images. Each functional takes the same structure, which r²SCAN+rVV10 in our DFT code relaxed, mostly from a learned potential's proposal. Each element's binding energies are tied to one measured line, so the functionals' agreement on their size shows little, and it's their changes between members that test them. The runs have a frozen core, and on our test molecules r²SCAN's 2p shifts of Al, Si, P and S were on average 6 to 7% larger than all-electron PySCF's, by up to 0.6 eV, and some metals' were off by as large a share or more. A small shift whose initial- and final-state parts nearly cancel can be off by a larger one. A member with unlike atoms of an element gives the sort that its note names. Unless the quantity names an element, that atom can be of another element from one member to the next, as the one that binds comes first. Outside metals each face has its own zero, its vacuum level, so a change of binding energy between faces includes that of their potentials, and spectra wouldn't show it as it stands. Members can differ in their site and coverage, and their own records have the known errors."], "members": [{"member": "Hf(OMe)4", "note": "1s of C in Hf(OMe)4, bonded to 3 H and O; its sort is unchecked against measurements", "r²SCAN": 286.28, "RPBE": 286.29, "PBEsol": 286.16}, {"member": "HfCp2Cl2", "note": "1s of C in HfCp2Cl2, bonded to H, 2 C and Hf; its sort is unchecked against measurements", "r²SCAN": 284.86, "RPBE": 284.82, "PBEsol": 284.81}, {"member": "HfCp(NMe2)3", "note": "1s of C in HfCp(NMe2)3, bonded to 3 H and N; its sort is unchecked against measurements", "r²SCAN": 285.63, "RPBE": 285.59, "PBEsol": 285.51}, {"member": "Hf(NEtMe)4", "note": "1s of C in Hf(NEtMe)4, bonded to 2 H, N and C; its sort is unchecked against measurements", "r²SCAN": 285.58, "RPBE": 285.58, "PBEsol": 285.52}, {"member": "Hf(OtBu)4", "note": "1s of C in Hf(OtBu)4, bonded to O and 3 C; its own record has a doubt; its sort is unchecked against measurements", "r²SCAN": 286.71, "RPBE": 286.71, "PBEsol": 286.72}], "agreement": {"margin": 0.1, "all methods": {"on_each_member's_sign": {"agree": 5, "disagree": 0}, "on_each_pair's_order": {"agree": 9, "disagree": 0, "too_close_to_tell": 1}}, "RPBE against r²SCAN": {"on_each_member's_sign": {"agree": 5, "disagree": 0}, "on_each_pair's_order": {"agree": 9, "disagree": 0, "too_close_to_tell": 1}, "mean_difference": -0.014, "mean_absolute_difference_as_percent_of_the_mean_size": 0.0, "mean_absolute_difference_in_changes_between_members_as_percent_of_their_mean_size": 3.2}, "PBEsol against r²SCAN": {"on_each_member's_sign": {"agree": 5, "disagree": 0}, "on_each_pair's_order": {"agree": 9, "disagree": 0, "too_close_to_tell": 1}, "mean_difference": -0.068, "mean_absolute_difference_as_percent_of_the_mean_size": 0.0, "mean_absolute_difference_in_changes_between_members_as_percent_of_their_mean_size": 7.5}}}, {"quantity": "N 1s binding energy from the Fermi level, in eV", "methods_and_checks": ["Plane-wave PAW DFT in VASP 6.6.1, as the difference of total energies with and without a core hole, corrected on a surface for the hole's periodic images. Each functional takes the same structure, which r²SCAN+rVV10 in our DFT code relaxed, mostly from a learned potential's proposal. Each element's binding energies are tied to one measured line, so the functionals' agreement on their size shows little, and it's their changes between members that test them. The runs have a frozen core, and on our test molecules r²SCAN's 2p shifts of Al, Si, P and S were on average 6 to 7% larger than all-electron PySCF's, by up to 0.6 eV, and some metals' were off by as large a share or more. A small shift whose initial- and final-state parts nearly cancel can be off by a larger one. A member with unlike atoms of an element gives the sort that its note names. Unless the quantity names an element, that atom can be of another element from one member to the next, as the one that binds comes first. Outside metals each face has its own zero, its vacuum level, so a change of binding energy between faces includes that of their potentials, and spectra wouldn't show it as it stands. Members can differ in their site and coverage, and their own records have the known errors."], "members": [{"member": "HfCp(NMe2)3", "note": "1s of N in HfCp(NMe2)3, bonded to 2 C and Hf, and to Cu of the surface; its sort is unchecked against measurements", "r²SCAN": 398.55, "RPBE": 398.58, "PBEsol": 398.68}, {"member": "Hf(NEtMe)4", "note": "1s of N in Hf(NEtMe)4, bonded to 2 C and Hf, and to Cu of the surface; its sort is unchecked against measurements", "r²SCAN": 398.12, "RPBE": 398.16, "PBEsol": 398.26}], "agreement": {"margin": 0.1, "all methods": {"on_each_member's_sign": {"agree": 2, "disagree": 0}, "on_each_pair's_order": {"agree": 1, "disagree": 0}}, "RPBE against r²SCAN": {"on_each_member's_sign": {"agree": 2, "disagree": 0}, "on_each_pair's_order": {"agree": 1, "disagree": 0}, "mean_difference": 0.035, "mean_absolute_difference_as_percent_of_the_mean_size": 0.0, "mean_absolute_difference_in_changes_between_members_as_percent_of_their_mean_size": 2.3}, "PBEsol against r²SCAN": {"on_each_member's_sign": {"agree": 2, "disagree": 0}, "on_each_pair's_order": {"agree": 1, "disagree": 0}, "mean_difference": 0.135, "mean_absolute_difference_as_percent_of_the_mean_size": 0.0, "mean_absolute_difference_in_changes_between_members_as_percent_of_their_mean_size": 2.3}}}]}